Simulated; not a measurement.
{"formula": "BaAg4Sb3", "space_group": "P4/mmm", "property": "relaxed structure and formation energy", "method": {"name": "r²SCAN+rVV10", "program": "dft"}, "notes": ["A learned potential took the relaxation's first steps, and DFT finished it. No distortion of lower symmetry was looked for, except any that an order of spins or orbitals brings, so the crystal may be unstable against one.", "The values with spin–orbit coupling rest on a further run, with no atom moved. All the others leave it out.", "The hull is built from a list of measured and predicted phases of these elements, in the same method. Most of those were relaxed by a learned potential and then loosely by DFT, which in a few left the potential's cell as it was.", "In our tests the cohesive energies of 22 transition metals missed by 0.4 eV per atom on average, and a compound carries its elements' errors in proportion.", "The states at the Fermi level are averaged over about 0.1 eV.", "A label such as Sb1 counts that element's sites, in the structure's order.", "The formation energy is relative to bcc Ba, fcc Ag and rhombohedral Sb.", "Our list of phases has no other structure of this formula, so none was compared."], "values": {"formation_energy_eV_per_atom": -0.314, "energy_above_hull_meV_per_atom": 51, "cohesive_energy_eV_per_atom": 3.22, "band_gap_eV": 0.0, "states_at_fermi_level_per_eV_per_atom": 0.3, "unenhanced_sommerfeld_coefficient_mJ_per_K2_per_mol_of_atoms": 0.7, "density_g_per_cm3": 7.61, "volume_Å3_per_atom": 25.47, "magnetic_order": "none", "formation_energy_with_spin_orbit_eV_per_atom": -0.313, "band_gap_with_spin_orbit_eV": 0.0, "states_at_fermi_level_with_spin_orbit_per_eV_per_atom": 0.28, "dimensions_of_bonding": 3, "is_polar": false, "nearest_neighbours_Å": {"Ag–Sb": 2.81, "Ba–Sb": 3.7}, "neighbours": {"Ba": "8 Sb at 3.70 Å and 8 Ag at 3.75 Å [2 more Sb at 4.37 Å]", "Ag": "4 Sb (2 at 2.81 and 2 at 2.84 Å), 5 Ag (1 at 3.01 and 4 at 3.41 Å) and 2 Ba at 3.75 Å", "Sb1": "8 Ag at 2.84 Å [cube]", "Sb2": "4 Ag at 2.81 Å, 1 Sb at 2.84 Å and 4 Ba at 3.70 Å"}, "lowest_mixture_of_other_formulas": [{"formula": "BaAg2Sb2", "space_group": "C2/m", "share_of_atoms": 0.625, "formation_energy_eV_per_atom": -0.583, "structure_is_from": "our own calculations"}, {"formula": "Ag", "share_of_atoms": 0.25}, {"formula": "Sb", "share_of_atoms": 0.125}], "energy_above_that_mixture_meV_per_atom": 51}, "structure": {"cell": {"a": 4.828, "c": 8.743}, "sites": [["Ba", "1a", 0, 0, 0], ["Ag", "4i", 0, 0.5, 0.328], ["Sb", "1b", 0, 0, 0.5], ["Sb", "2h", 0.5, 0.5, 0.1624]], "relaxed_in": "r²SCAN+rVV10", "before_relaxation": {"source": "a calculated one from the Alexandria database", "space_group": "P4/mmm", "cell": {"a": 4.883, "c": 8.901}, "sites": [["Ba", "1a", 0, 0, 0], ["Ag", "4i", 0, 0.5, 0.3271], ["Sb", "1b", 0, 0, 0.5], ["Sb", "2h", 0.5, 0.5, 0.1618]]}}, "notes_on_the_results": {"notes": ["The relaxed crystal is itself among the listed phases, one from Alexandria.", "No lower state came from starting with parallel spins."], "on_the_method": {"known_error": "On compounds with a large volume per atom in our tests, it missed measured formation enthalpies by 0.06 eV per atom and volumes by 1.7% on average. Its competing phases and elements may have used any of our builds. Put on one zero, their energies agreed within 0.13 meV per atom in nine of ten, but about one magnetic run in fifty ended in another state."}}, "run_times": {"relaxation_and_ground_state": ["The learned potential PET-MAD, first guess at the structure, which DFT may not use (8 atoms): 11 s on 4 vCPUs (AMD EPYC).", "r²SCAN+rVV10 single point, 5 runs (8 atoms): from 9 s (150 k-points, light settings) to 15 s (400 k-points) on 4 vCPUs (AMD EPYC), summing to 58 s.", "r²SCAN+rVV10 relaxation (8 atoms, 192 k-points, 5 steps): 8 s on 16 vCPUs (AMD EPYC).", "r²SCAN+rVV10 single point with band energies (8 atoms, 216 k-points, bands at 121 k-points): 10 s on 16 vCPUs (AMD EPYC).", "r²SCAN+rVV10 single point with density of states (8 atoms, 108 k-points, 864-point k-mesh for the density of states): 18 s on 4 vCPUs (AMD EPYC).", "r²SCAN+rVV10+SOC single point with density of states (8 atoms, 108 k-points, 864-point k-mesh for the density of states): 24 s on 16 vCPUs (AMD EPYC).", "Together these used 17 vCPU-minutes."]}}